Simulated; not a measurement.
{"reaction": "SbMe2(nPr) → SbMe2 + nPr", "what": "Loss of nPr from dimethyl(propyl)antimony as a radical, in the gas", "ligands": {"Me": "methyl", "nPr": "propyl"}, "about": "Each species is calculated as one uncharged molecule in vacuum, in its lowest form found, whatever its form in a real solid, liquid or vapour. Molecules are chosen to fill series, and some have never been made.", "series": ["Loss of nPr from MMe2(nPr) as a radical, in the gas", "Loss of X from SbMe2X as a radical, in the gas", "Loss of nPr from Sb(nPr)Z2 as a radical, in the gas"], "method": {"program": "The DFT code, in Gaussian basis sets, with all electrons and scalar relativity (X2C).", "structures": "Shapes, conformers and spins were searched with the learned potential OrbMol-v2. The lowest few of each spin were then relaxed in PBE0-D3(BJ), which also gave the harmonic vibrations. That used x2c-TZVPPall on C and H, and the energies' basis on other atoms.", "energies": "Single points on those structures, each with a search for lower electronic states, in x2c-TZVPPall (quadruple zeta from K on) with added diffuse functions, and with no counterpoise correction. Open shells are unrestricted, and so is a singlet where that lowers it. Each species has the spin that is lowest in ωB97M-V, which is the main method. ωB97M(2) is a double hybrid.", "CCSD(T)": "On restricted Hartree–Fock orbitals, in x2c-TZVPPall, plus MP2's change on going to x2c-QZVPPall with added diffuse functions. Hf to Hg instead have cc-pwCVTZ-PP and cc-pwCVQZ-PP, with core potentials. The valence is correlated, with any shells just under it, and the rest is frozen. It isn't extrapolated to a complete basis.", "thermal_terms": "An ideal gas at 1 bar, of rigid rotors with PBE0-D3(BJ)'s unscaled harmonic vibrations. The entropy of modes under about 100 cm⁻¹ is damped by Grimme's formula. Only one conformer counts, so entropies and free energies of floppy molecules are rough. All the methods share these terms, and the spin–orbit shift.", "charges_and_bond_orders": "Intrinsic charges and spin populations come from the DFT code's own form of intrinsic atomic orbitals, and bond orders are Wiberg–Mayer indices in similar orbitals.", "spin_orbit_coupling": "Its shift is that of self-consistent two-component PBE0, in a triple-zeta basis with spin–orbit core potentials on heavy atoms. A light degenerate radical has its first-order lowering instead, and a free F, Cl or Br atom has its hydride's shift plus that lowering (an atom's from the DFT code's built-in PBE atom)."}, "check_against_measurements": "On 36 measured main-group bond enthalpies (nearly all to H, halogens or alkyls, and none of them to Ga or In), ωB97M-V is off by a mean of 10 kJ/mol (3.1%), and passes the marks that were set beforehand. Its changes between like molecules are 18% off, and 40 of the 40 clear ones have the right sign. The other methods' mean errors are PBE0-D3(BJ) 4.7% on 39, r²SCAN-D4 5.4% on 39, ωB97M(2) 3.3%, CCSD(T) 3.3% on 38. Cases that the two ωB97M functionals were probably fitted to don't count for those.", "check_of_the_search": "Of 139 random reactions that were searched again, with 2.5 times the effort and other random starts, 0 of 263 species and 2 of 32 saddles came out over 4 kJ/mol lower. The largest fall in a barrier was 41 kJ/mol (13%). The reaction enthalpies moved by a mean of 0.1 kJ/mol (0.04%). That leaves out 1 whose repeat hadn't ended.", "products_less_reactants": {"enthalpy_at_298_K_kJ_per_mol": {"ωB97M-V": 235.1, "PBE0-D3(BJ)": 229.0, "r²SCAN-D4": 212.9, "ωB97M(2)": 244.4, "CCSD(T)": 240.1}, "agreement": "The 5 values agree on its sign. They span 32 kJ/mol, or 13% of ωB97M-V's.", "its_parts_kJ_per_mol": {"ωB97M-V electronic energy": 249.3, "spin–orbit shift": -0.8, "PBE0-D3(BJ) zero-point energy": -16.1, "heating to 298 K": 2.7}, "PBE0-D3(BJ)_entropy_at_298_K_J_per_mol_K": 183, "ωB97M-V_Gibbs_energy_at_1_bar_kJ_per_mol": {"298 K": 181, "500 K": 142, "700 K": 104}, "D3(BJ)_dispersion's_part_of_PBE0's_value_kJ_per_mol": 13.3}, "the_broken_bond_in_PBE0-D3(BJ)": {"ligand": "nPr", "distances_Å": {"Sb–C": 2.166}, "bond_order": 0.93, "relaxed_force_constant_N_per_m": 201, "ligand's_intrinsic_charge_e": -0.23, "ligand's_Bader_charge_e": -0.34, "electronic_energy_to_part_the_unrelaxed_fragments_kJ_per_mol": 274, "their_relaxation_afterwards_kJ_per_mol": {"the rest": -1, "the ligand": -31}}, "ceilings_on_the_rate": {"method": "A rough ceiling, as no path was searched: the equilibrium constant, times the rate at which the two products would rejoin if every collision of hard spheres 5 Å across did so, and at most kT/h. A barrier to rejoining, a change of spin or the need to line up makes the real rate lower, perhaps by powers of ten. It's the forward rate alone, in the high-pressure limit, so a small molecule at a reactor's pressure can be far slower, and a surface far faster. The rates aren't checked against measurements, and an error of 10 kJ/mol changes one 8-fold at 300 °C. The methods share their entropies, whose error can be tenfold too, and isn't in the spread.", "200 °C": {"log10_of_the_rate_per_s": {"ωB97M-V": -6.4, "PBE0-D3(BJ)": -5.8, "r²SCAN-D4": -4.0, "ωB97M(2)": -7.5, "CCSD(T)": -7.0}, "spread_across_methods_in_powers_of_ten": 3.5, "in_ωB97M-V": {"set_by": "the products' parting", "ΔH_kJ_per_mol": 235, "log10_of_the_prefactor_of_exp(−ΔH/RT)_per_s": 19.5}}, "300 °C": {"log10_of_the_rate_per_s": {"ωB97M-V": -1.9, "PBE0-D3(BJ)": -1.3, "r²SCAN-D4": 0.1, "ωB97M(2)": -2.7, "CCSD(T)": -2.4}, "spread_across_methods_in_powers_of_ten": 2.9, "in_ωB97M-V": {"set_by": "the products' parting", "ΔH_kJ_per_mol": 234, "log10_of_the_prefactor_of_exp(−ΔH/RT)_per_s": 19.4}}, "400 °C": {"log10_of_the_rate_per_s": {"ωB97M-V": 1.3, "PBE0-D3(BJ)": 1.8, "r²SCAN-D4": 3.0, "ωB97M(2)": 0.6, "CCSD(T)": 0.9}, "spread_across_methods_in_powers_of_ten": 2.4, "in_ωB97M-V": {"set_by": "the products' parting", "ΔH_kJ_per_mol": 233, "log10_of_the_prefactor_of_exp(−ΔH/RT)_per_s": 19.4}}}, "species": [{"species": "SbMe2(nPr)", "name": "dimethyl(propyl)antimony", "formula": "C5H13Sb", "spin": "singlet", "starts_relaxed": {"by the learned potential": 32, "by DFT, until clearly higher": 3}, "in_PBE0-D3(BJ)": {"bonds_to_the_centre": [{"ligand": "Me", "count": 2, "distances_Å": {"Sb–C": 2.157}, "bond_order": 0.95, "relaxed_force_constant_N_per_m": 209, "ligand's_intrinsic_charge_e": -0.25}, {"ligand": "nPr", "count": 1, "distances_Å": {"Sb–C": 2.166}, "bond_order": 0.93, "relaxed_force_constant_N_per_m": 201, "ligand's_intrinsic_charge_e": -0.23}], "angles_degrees": {"C–Sb–C": [94, 95]}, "centre's_charge_e": {"intrinsic": 0.72, "Bader": 1.06}, "dipole_moment_D": 0.71, "highest_filled_level_eV": -6.34, "orbital_gap_eV": 6.16, "zero_point_energy_kJ_per_mol": 435.4, "entropy_at_298_K_J_per_mol_K": 426, "strongest_harmonic_infrared_bands_[cm⁻¹,km/mol]": [[526, 35], [3042, 66], [3057, 35], [3115, 82], [3156, 28]], "atoms_Å": "Sb 0.000 0.000 0.000; C 0.171 0.109 2.147; H 0.825 0.936 2.424; H -0.814 0.262 2.589; H 0.600 -0.818 2.529; C -1.237 1.760 -0.158; H -0.642 2.644 0.070; H -2.068 1.691 0.545; H -1.625 1.853 -1.172; C -3.536 -2.484 -1.277; C -2.355 -1.526 -1.317; C -1.673 -1.375 0.032; H -4.012 -2.577 -2.255; H -3.219 -3.481 -0.962; H -4.293 -2.140 -0.568; H -1.630 -1.874 -2.060; H -2.699 -0.547 -1.669; H -1.296 -2.339 0.384; H -2.374 -1.004 0.786"}}, {"species": "SbMe2", "name": "dimethylantimony", "formula": "C2H6Sb", "spin": "doublet", "⟨S²⟩_in_ωB97M-V": 0.754, "starts_relaxed": {"by the learned potential": 16, "by DFT, until clearly higher": 1}, "in_PBE0-D3(BJ)": {"bonds_to_the_centre": [{"ligand": "Me", "count": 2, "distances_Å": {"Sb–C": 2.16}, "bond_order": 0.97, "relaxed_force_constant_N_per_m": 205, "ligand's_intrinsic_charge_e": -0.23}], "angles_degrees": {"C–Sb–C": [93]}, "centre's_charge_e": {"intrinsic": 0.46, "Bader": 0.7}, "centre's_intrinsic_spin_population": 1.01, "dipole_moment_D": 0.82, "highest_filled_level_eV": -5.53, "orbital_gap_eV": 3.17, "zero_point_energy_kJ_per_mol": 187.7, "entropy_at_298_K_J_per_mol_K": 322, "strongest_harmonic_infrared_bands_[cm⁻¹,km/mol]": [[522, 40], [838, 24], [1455, 16], [3054, 23], [3163, 12]], "atoms_Å": "Sb 0.000 0.000 0.000; C 1.793 -0.312 -1.163; H 2.605 0.291 -0.754; H 2.077 -1.364 -1.120; H 1.621 -0.027 -2.200; C 0.912 -0.697 1.830; H 0.193 -0.646 2.646; H 1.244 -1.728 1.705; H 1.774 -0.073 2.070"}}, {"species": "nPr", "name": "propyl radical", "formula": "C3H7", "smiles": "[CH2]CC", "spin": "doublet", "⟨S²⟩_in_ωB97M-V": 0.753}], "run_times": ["search over shapes, conformers and spins, with the learned potential OrbMol-v2, 3 runs (9 to 19 atoms): 22 to 109 s each on 4 vCPUs (AMD EPYC).", "PBE0-D3(BJ) relaxations and vibrations, in the DFT code (19 atoms): 225 s on 8 vCPUs (AMD EPYC).", "single points in four functionals, with PBE0's charges and bond orders, in the DFT code (19 atoms): 110 s on 8 vCPUs (AMD EPYC).", "PBE0-D3(BJ) relaxations and vibrations, in the DFT code, 2 runs (9 to 10 atoms): 15 to 82 s each on 4 vCPUs (AMD EPYC).", "single points in four functionals, with PBE0's charges and bond orders, in the DFT code, 2 runs (9 to 10 atoms): 35 to 71 s each on 4 vCPUs (AMD EPYC).", "PBE0 single points without and with spin–orbit coupling, in the DFT code (19 atoms): 12 s on 8 vCPUs (AMD EPYC).", "CCSD(T) in a triple-zeta basis, and MP2 in a quadruple-zeta one, in the DFT code (19 atoms): 237 s on 16 vCPUs (AMD EPYC).", "PBE0 single points without and with spin–orbit coupling, in the DFT code, 2 runs (9 to 10 atoms): 13 to 20 s each on 4 vCPUs (AMD EPYC).", "CCSD(T) in a triple-zeta basis, and MP2 in a quadruple-zeta one, in the DFT code, 2 runs (9 to 10 atoms): 22 to 71 s each on 8 vCPUs (AMD EPYC, Intel Xeon).", "PBE0-D3(BJ) single points of the two unrelaxed fragments, in the DFT code (9 atoms): 9 s on 4 vCPUs (AMD EPYC)."]}